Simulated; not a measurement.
{"formula": "SrCl2·6H2O", "space_group": "P321", "property": "effective masses", "method": {"name": "r²SCAN+rVV10 without spin–orbit coupling or phonons, as the bare bands' conductivity masses, averaged over each edge's carriers at 300 K", "program": "The DFT code and BoltzTraP2 26.3.1", "known_error": "We have no test on bands as narrow as its holes', whose masses depend strongly on the functional, and whose real carriers often hop as small polarons, while in our tests the electrons' masses of 12 semiconductors were 8% off HSE06's."}, "notes": ["A carrier's mass is the harmonic mean over directions.", "The distance to the next band is the least at one k-point, among the states within 0.1 eV of the edge.", "The remaining notes are on the crystal's structure and ground state.", "The gap in r²SCAN+rVV10 is typically 20 to 30% too narrow, by our tests."], "values": {"electron_mass_mₑ": 0.47, "electron_masses_by_direction_mₑ": {"in the ab plane": 0.47, "along c": 0.47}, "electron_density_of_states_mass_mₑ": 0.47, "effective_density_of_conduction_states_at_300_K_per_cm3": 8e+18, "conduction_bottom_at": "Γ", "distance_to_the_next_conduction_band_eV": 2.19, "hole_mass_mₑ": 3.1, "hole_masses_by_direction_mₑ": {"in the ab plane": 23, "along c": 1.1}, "hole_density_of_states_mass_mₑ": 5.2, "effective_density_of_valence_states_at_300_K_per_cm3": 3e+20, "valence_top_at": "Γ", "distance_to_the_next_valence_band_eV": 0.0}, "structure": {"cell": {"a": 7.886, "c": 4.013}, "sites": [["Sr", "1a", 0, 0, 0], ["O", "3e", 0.3245, 0, 0], ["O", "3f", 0.7768, 0, 0.5], ["H", "6g", 0.0981, 0.4472, 0.0998], ["H", "6g", 0.1129, 0.7576, 0.5185], ["Cl", "2d", "1/3", "2/3", 0.4273]], "relaxed_in": "r²SCAN+rVV10", "starting_structure": "a measured one from the Crystallography Open Database"}, "ground_state": {"method": "r²SCAN+rVV10", "program": "dft", "energy_above_hull_meV_per_atom": 0, "magnetic_order": "none"}, "run_times": {"this_property": ["r²SCAN+rVV10 single point with band energies, 5 runs (21 atoms, 45 k-points): from 8 s (bands at 40 k-points) to 24 s (bands at 320 k-points) on 16 vCPUs (AMD EPYC), summing to 64 s.", "BoltzTraP2, band interpolation and Boltzmann transport (21 atoms, 5 bands, 226 irreducible k-points): 5 s on 4 vCPUs (Intel Xeon).", "Together these used 17 vCPU-minutes."]}}